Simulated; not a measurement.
{"material": "amorphous SiO₂/largely crystalline HfO₂ with an oxide layer of 50% Ce and 50% Ti", "family": "dipole layers between amorphous silica and largely crystalline hafnia", "design": {"dopant": "Ti", "codopant": "Ce", "share": 50}, "added_cations_1e14_per_cm2": {"Ce": 3.63, "Ti": 3.63}, "method": "Learned potentials made this structure. NEP89 quenched the two films, and PET-MAD relaxed them, and then, with every mass set to 25 u, melted the middle of the stack at 5000 K, held it at 3200 K for 4.5 ps, cooled it to 1400 K in 9 ps and then to 100 K, and relaxed it. r²SCAN at 500 eV (PAW, Γ point, dipole correction) then relaxed it for up to 12 steps, towards 0.12 eV/Å. Atoms tagged 0 stayed where the potentials put them, and those tagged 2 moved as one body. The undoped stacks' and crystalline oxides' values were calculated beforehand in the DFT code, with the same PAW files. A threshold shift is the vacuum step of a blank, which is the same stack with a layer of HfO₂, less this stack's.", "check_against_measurements": "This method missed its check: for six elements, differences between mean shifts were 0.32 V off, where 0.25 was allowed and predicting no change gives 0.44. That supports a large change's direction, and not its size. The other quantities are unchecked. No measured shift was compared for Ce. Measured with Ti alone, in other stacks: about +0.25 V for 1 nm of its oxide (Maeng et al., Applied Physics Letters 96, 082905, 2010).", "limits": "There is no silicon channel, gate metal or fixed charge, and the layer was put at the interface by hand. The potentials have no explicit long-range electrostatics. PET-MAD's energies favour large dipoles more than r²SCAN's do, so it probably exaggerates differences between layers. The slab's free faces can set its gap. The melt's height is fixed by an assumed volume for each oxide, which the added thickness mostly repeats.", "note": "This is one small glass. Its step scatters from glass to glass by 0.6 to 1.2 V, depending on the layer, so only the mean of many is a prediction. A state's shares are as the DFT code divides it among the atoms, and another division would give other shares.", "zero_of_the_shifts": "The blank only adds HfO₂ to HfO₂, which should shift nothing, yet its vacuum step lies 0.26 ± 0.05 V from that of the stack with no layer, for an unknown cause. So the zero of these shifts is unsure by about that much, and those from the blank were mostly more negative than the measured ones.", "threshold_shift_of_all_cells_V": {"mean": -0.348, "standard_error": 0.055, "cells": 124, "mean_from_the_stack_with_no_layer": -0.085}, "r2SCAN": {"vacuum_step_hafnia_less_silica_eV": -0.986, "slab_gap_eV": 0.631, "highest_filled_state_shares": {"Si": 0.0, "O": 0.95, "Hf": 0.05, "Ti": 0.0, "Ce": 0.0}, "lowest_empty_state_shares": {"Si": 0.0, "O": 0.04, "Hf": 0.0, "Ti": 0.0, "Ce": 0.96}, "threshold_shift_V": -1.036, "largest_force_left_eV_per_angstrom": 0.121, "dopants": {"Ce": {"effective_coordination_number": 4.59, "oxygen_bond_angstrom": 2.206, "share_of_its_oxygens_on_Si": 0.53, "share_of_its_oxygens_on_Hf": 0.47}, "Ti": {"effective_coordination_number": 4.74, "oxygen_bond_angstrom": 1.895, "share_of_its_oxygens_on_Si": 0.45, "share_of_its_oxygens_on_Hf": 0.65}}, "Si_O_Si_bridges": 38, "oxygens_on_one_Si": 20, "O_O_bonds": 0}, "structure_from_the_learned_potentials": {"cell_angstrom": [10.5, 10.5, 29.0], "elements": "Si O Si O Si O Si Si O O O Si O Si O O O Si O O O O Si O Si O O O O Si O O O O O O Si Si Si Si Si O O O O O Si O O O O O O O O O Si O O O Si Si O O O Si O Si O O Si Si O O Hf Hf O O Hf O Hf O O O O Hf Hf O Hf O Hf O O Hf O O O O O Hf O Hf O O O O Hf O O O O Hf O O Hf O O Hf Hf O O Hf O Hf Hf O Hf O O O Hf O O O Hf O O O O O O Hf Hf O Ti O O Ti O O O Ce Ce O O Ce O O Ti Ti O O O O O O Ce O", "tags": "010100001111110111111101100110010010111010000111100000100001010011010010121221122121122112221112211121211111221211112211122212121221221222121222111111111111111111111111", "positions_angstrom": [[3.743, 9.258, 7.159], [7.642, 1.979, 12.854], [0.996, 9.025, 6.317], [3.914, 1.159, 10.485], [5.669, 6.847, 7.325], [3.729, 0.395, 7.372], [1.188, 6.043, 5.998], [9.689, 3.949, 5.766], [8.043, 8.379, 9.875], [8.918, 3.42, 18.318], [0.778, 8.563, 12.93], [8.745, 1.32, 9.215], [1.665, 8.081, 10.505], [2.012, 7.787, 12.082], [6.398, 7.084, 8.75], [1.804, 0.368, 17.774], [1.656, 2.38, 10.938], [5.133, 4.691, 14.311], [0.178, 4.71, 9.866], [9.051, 0.155, 10.314], [6.939, 5.264, 19.704], [0.195, 4.07, 12.48], [3.985, 4.706, 6.119], [6.618, 4.266, 13.699], [6.417, 1.235, 12.047], [5.349, 4.508, 5.193], [6.988, 3.467, 7.027], [8.777, 2.715, 10.041], [2.23, 0.233, 12.38], [10.188, 5.199, 8.432], [9.614, 4.097, 7.394], [8.757, 8.552, 12.204], [8.946, 6.193, 8.716], [3.477, 3.138, 6.358], [1.866, 6.21, 12.245], [4.702, 2.614, 8.439], [0.239, 3.048, 13.734], [4.697, 1.824, 14.378], [4.677, 2.533, 10.063], [4.295, 1.884, 7.055], [8.167, 9.483, 11.012], [2.595, 9.152, 6.009], [4.532, 5.652, 7.369], [8.241, 4.316, 5.061], [0.747, 9.041, 7.928], [6.12, 2.321, 10.838], [3.937, 7.5, 14.163], [4.539, 6.049, 13.685], [3.593, 1.098, 15.258], [8.18, 1.117, 6.023], [0.695, 7.567, 5.65], [9.844, 1.242, 8.032], [0.072, 10.287, 5.829], [0.232, 5.026, 5.18], [1.694, 0.039, 9.775], [2.716, 5.594, 5.594], [6.854, 4.629, 5.876], [5.634, 1.477, 6.242], [7.288, 1.22, 8.434], [3.99, 3.887, 10.586], [9.772, 1.103, 6.381], [9.697, 8.327, 13.478], [5.046, 8.304, 6.822], [3.22, 8.6, 8.552], [7.626, 5.819, 10.86], [7.75, 6.826, 9.582], [6.85, 6.189, 6.385], [1.789, 9.047, 9.201], [0.929, 5.877, 7.609], [10.278, 2.436, 5.582], [2.369, 0.947, 10.926], [7.044, 1.832, 6.937], [0.377, 8.503, 16.55], [2.94, 3.252, 21.926], [5.324, 1.27, 18.569], [1.691, 6.744, 23.513], [5.795, 4.999, 23.936], [1.512, 2.161, 19.892], [6.459, 4.917, 17.428], [0.545, 4.995, 23.939], [1.692, 3.247, 23.513], [5.243, 6.538, 18.02], [8.19, 3.246, 21.927], [6.875, 1.436, 20.075], [10.256, 6.687, 18.598], [9.603, 8.494, 22.408], [6.942, 3.247, 23.513], [1.427, 8.971, 19.967], [3.072, 3.283, 19.757], [0.547, 8.495, 23.933], [4.354, 8.499, 22.408], [5.469, 10.248, 22.123], [4.346, 5.071, 20.302], [2.256, 7.245, 19.843], [8.943, 1.56, 15.979], [0.547, 1.497, 23.936], [8.189, 6.75, 21.926], [9.488, 1.316, 20.325], [1.126, 0.303, 15.376], [9.581, 6.986, 16.453], [2.988, 5.0, 23.885], [8.494, 6.8, 19.694], [0.217, 6.743, 22.123], [5.238, 4.888, 15.9], [4.277, 1.646, 20.225], [6.807, 8.013, 19.543], [8.16, 10.313, 19.774], [9.226, 8.58, 20.339], [0.22, 3.247, 22.122], [2.938, 10.246, 21.925], [0.008, 1.558, 13.1], [9.604, 4.995, 22.41], [2.679, 7.42, 17.951], [4.16, 7.977, 20.225], [0.149, 4.672, 18.642], [4.932, 8.302, 15.204], [8.239, 1.5, 23.884], [1.69, 10.245, 23.51], [2.183, 1.925, 16.482], [7.729, 3.961, 16.156], [8.266, 8.751, 16.357], [9.604, 1.497, 22.409], [5.796, 1.497, 23.938], [6.94, 6.748, 23.512], [7.709, 3.276, 19.877], [2.989, 8.497, 23.883], [0.815, 0.326, 19.536], [2.988, 1.499, 23.878], [3.598, 2.56, 17.85], [8.236, 4.998, 23.881], [4.354, 4.998, 22.409], [9.415, 4.921, 20.299], [8.239, 8.498, 23.885], [8.188, 10.248, 21.927], [9.677, 10.185, 16.335], [5.468, 3.247, 22.124], [2.939, 6.747, 21.926], [5.797, 8.5, 23.935], [7.881, 6.455, 17.538], [0.215, 10.246, 22.123], [9.334, 3.513, 14.425], [4.356, 1.497, 22.407], [6.942, 10.247, 23.514], [5.468, 6.749, 22.121], [9.528, 3.245, 16.462], [5.129, 1.063, 13.012], [6.181, 3.155, 18.389], [0.85, 0.082, 13.594], [6.835, 10.257, 11.53], [9.678, 10.373, 18.353], [4.536, 10.008, 17.645], [6.168, 8.607, 17.17], [1.973, 4.448, 11.091], [6.082, 1.903, 15.265], [6.945, 10.45, 18.118], [2.631, 8.931, 16.605], [4.218, 3.361, 13.999], [3.454, 8.208, 12.728], [5.398, 6.635, 19.81], [7.486, 2.864, 14.605], [1.88, 5.052, 19.503], [9.633, 9.77, 14.229], [0.678, 2.955, 17.429], [10.24, 5.092, 16.612], [1.369, 3.011, 14.86], [2.56, 7.482, 15.024], [8.521, 4.042, 11.573], [9.475, 7.054, 14.394]]}, "structure_after_r2SCAN": {"cell_angstrom": [10.5, 10.5, 29.0], "elements": "Si O Si O Si O Si Si O O O Si O Si O O O Si O O O O Si O Si O O O O Si O O O O O O Si Si Si Si Si O O O O O Si O O O O O O O O O Si O O O Si Si O O O Si O Si O O Si Si O O Hf Hf O O Hf O Hf O O O O Hf Hf O Hf O Hf O O Hf O O O O O Hf O Hf O O O O Hf O O O O Hf O O Hf O O Hf Hf O O Hf O Hf Hf O Hf O O O Hf O O O Hf O O O O O O Hf Hf O Ti O O Ti O O O Ce Ce O O Ce O O Ti Ti O O O O O O Ce O", "tags": "010100001111110111111101100110010010111010000111100000100001010011010010121221122121122112221112211121211111221211112211122212121221221222121222111111111111111111111111", "positions_angstrom": [[3.743, 9.258, 7.159], [7.564, 2.287, 12.83], [0.996, 9.025, 6.317], [3.875, 1.27, 10.522], [5.669, 6.847, 7.325], [3.729, 0.395, 7.372], [1.188, 6.043, 5.998], [9.689, 3.949, 5.766], [7.962, 8.395, 10.003], [8.828, 3.597, 18.357], [0.653, 8.634, 12.943], [8.738, 1.315, 9.204], [1.612, 8.205, 10.529], [1.926, 7.921, 12.112], [6.398, 7.084, 8.75], [1.17, 0.467, 17.738], [1.608, 2.48, 10.891], [5.008, 5.017, 14.325], [0.128, 4.736, 9.901], [9.012, 0.165, 10.315], [6.77, 5.438, 19.73], [0.258, 4.16, 12.558], [3.985, 4.706, 6.119], [6.514, 4.68, 13.708], [6.363, 1.451, 12.078], [5.349, 4.508, 5.193], [6.988, 3.467, 7.027], [8.787, 2.721, 10.011], [2.12, 0.319, 12.322], [10.188, 5.199, 8.432], [9.614, 4.097, 7.394], [8.623, 8.752, 12.338], [8.946, 6.193, 8.716], [3.477, 3.138, 6.358], [1.873, 6.332, 12.244], [4.702, 2.614, 8.439], [0.124, 3.156, 13.819], [4.592, 2.189, 14.353], [4.652, 2.613, 10.053], [4.295, 1.884, 7.055], [8.064, 9.579, 11.076], [2.595, 9.152, 6.009], [4.532, 5.652, 7.369], [8.241, 4.316, 5.061], [0.747, 9.041, 7.928], [6.098, 2.447, 10.797], [3.831, 7.813, 14.24], [4.455, 6.388, 13.73], [3.471, 1.609, 15.298], [8.18, 1.117, 6.023], [0.695, 7.567, 5.65], [9.844, 1.242, 8.032], [0.072, 10.287, 5.829], [0.232, 5.026, 5.18], [1.725, 0.13, 9.684], [2.716, 5.594, 5.594], [6.854, 4.629, 5.876], [5.634, 1.477, 6.242], [7.288, 1.22, 8.434], [3.982, 4.004, 10.51], [9.772, 1.103, 6.381], [9.596, 8.477, 13.576], [5.046, 8.304, 6.822], [3.22, 8.6, 8.552], [7.666, 5.819, 10.86], [7.754, 6.852, 9.59], [6.85, 6.189, 6.385], [1.794, 9.106, 9.193], [0.929, 5.877, 7.609], [10.278, 2.436, 5.582], [2.315, 1.039, 10.886], [7.044, 1.832, 6.937], [0.302, 8.551, 16.653], [2.734, 3.406, 22.01], [5.097, 1.465, 18.665], [1.485, 6.898, 23.596], [5.588, 5.152, 24.02], [1.342, 1.99, 20.084], [6.346, 5.088, 17.485], [0.338, 5.149, 24.022], [1.485, 3.4, 23.596], [5.152, 6.753, 18.056], [7.983, 3.399, 22.01], [6.663, 1.584, 20.138], [10.034, 6.882, 18.683], [9.397, 8.648, 22.492], [6.735, 3.4, 23.596], [1.356, 9.014, 19.84], [2.702, 3.294, 19.87], [0.341, 8.649, 24.016], [4.147, 8.652, 22.492], [5.262, 10.402, 22.206], [4.115, 5.313, 20.332], [2.129, 7.241, 19.967], [9.246, 1.725, 16.124], [0.34, 1.65, 24.019], [7.982, 6.903, 22.009], [9.22, 1.439, 20.408], [1.293, 0.319, 15.347], [9.398, 7.159, 16.508], [2.781, 5.154, 23.968], [8.32, 7.0, 19.788], [0.011, 6.897, 22.206], [5.137, 5.09, 15.923], [4.1, 1.848, 20.344], [6.726, 8.326, 19.59], [7.81, 10.373, 19.868], [9.139, 8.764, 20.45], [0.013, 3.4, 22.206], [2.732, 10.4, 22.008], [-0.013, 1.672, 13.206], [9.398, 5.148, 22.493], [2.524, 7.196, 18.065], [4.005, 8.121, 20.288], [-0.053, 4.895, 18.729], [4.864, 8.584, 15.25], [8.032, 1.654, 23.968], [1.484, 10.399, 23.593], [1.981, 2.012, 16.614], [7.698, 4.149, 16.208], [8.192, 8.976, 16.454], [9.398, 1.651, 22.492], [5.59, 1.65, 24.021], [6.734, 6.901, 23.595], [7.603, 3.376, 19.916], [2.782, 8.65, 23.966], [0.441, 0.285, 19.699], [2.782, 1.652, 23.961], [3.38, 2.588, 17.997], [8.029, 5.152, 23.964], [4.147, 5.152, 22.493], [9.2, 5.089, 20.383], [8.033, 8.651, 23.968], [7.982, 10.402, 22.01], [9.788, 10.329, 16.526], [5.261, 3.401, 22.207], [2.732, 6.901, 22.009], [5.59, 8.653, 24.019], [7.709, 6.645, 17.575], [0.009, 10.399, 22.206], [9.19, 3.703, 14.355], [4.15, 1.65, 22.49], [6.736, 10.401, 23.597], [5.261, 6.902, 22.205], [9.578, 3.459, 16.47], [5.048, 1.349, 13.027], [6.052, 3.313, 18.423], [0.832, 0.143, 13.636], [6.784, 10.455, 11.582], [9.308, 10.397, 18.479], [4.247, 10.174, 17.734], [6.096, 8.823, 17.184], [2.007, 4.54, 11.115], [5.99, 2.271, 15.206], [6.674, 10.653, 18.137], [2.484, 8.912, 16.932], [4.122, 3.71, 13.872], [3.312, 8.453, 12.788], [5.199, 6.761, 19.859], [7.333, 3.321, 14.586], [1.588, 5.103, 19.806], [9.645, 9.889, 14.378], [0.711, 3.26, 17.65], [10.145, 5.303, 16.656], [1.008, 3.187, 15.149], [2.483, 7.728, 15.122], [8.658, 4.08, 11.514], [9.329, 7.19, 14.457]]}, "run_times": ["melt and quench of 2 cells with the learned potential PET-MAD, 64 runs (168 atoms): 2,435 to 5,540 s each on 4 vCPUs (AMD EPYC, Intel Xeon).", "r²SCAN relaxation, 128 runs (168 atoms): 388 to 6,854 s each on 16 vCPUs (AMD EPYC, Intel Xeon).", "HSE06 single point, 3 runs (168 atoms): 588 to 840 s each on 16 vCPUs (AMD EPYC)."]}